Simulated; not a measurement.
{"film": "amorphous In–Ga–Zn oxide (In:Ga:Zn = 3:2:1)", "defect": "one H in an oxygen vacancy", "method": "Plane-wave PAW DFT in VASP 6.6.1, with the potentials In_d, Ga_d_GW, Zn, O and H, at 450 eV, in a periodic amorphous cell of about 72 metal atoms, made self-consistent at the one k-point (¼, ¼, ¼). Each run begins with a rough one in PBEsol, which in a charged cell gives a BRMIX warning, as it starts from neutral atoms. Every run is a single point at a structure that r²SCAN relaxed in our DFT code, in a cell that a learned potential had quenched. A defect's structure is a minimum from a search about one site. It needn't be the lowest there, nor its charge the stable one. The cell has one defect for about 100 O, and a uniform background cancels any charge. Its O are matched to the perfect film's by the least movement, which also names any vacant site, and a distance from the defect is from the nearest of that site and its H. r²SCAN and LAK are meta-GGAs, and HSE06 is a screened hybrid. A quadrupole coupling, as NMR sees it, is C_Q = eQV_zz/h, where V_zz is the largest principal value in size of the electric field gradient at the nucleus, with the atoms at rest and no spin. η is that tensor's asymmetry, from 0 to 1, and near 1 the sign of C_Q means little. Q is 2.85783 for ²H, −25.58 for ¹⁷O, 772 for ¹¹⁵In, 107 for ⁷¹Ga and 122 for ⁶⁷Zn, in mb (Pyykkö, Mol. Phys. 116, 1328, 2018), the last good to 8%. The cores are frozen, so their polarisation is left out. The atoms described are any H, any hydroxyl's O, the nearest metal to any H on metal and, where electrons are trapped, the nearby metal or pair of metals whose spheres gain most s electrons in r²SCAN. Beside an H, those must also match the metals that hold the electrons in our DFT code. If that leaves no O or no metal, the most changed one is added, which is that within 4 Å whose 1s level the defect moves most, up or down. In, Ga and Zn count as bonded to O within 2.65, 2.35 and 2.5 Å, and to H within 2.45, 2.2 and 2.25, and H to O within 1.3.", "film's_making": "The film is modelled by 8 cubic, periodic and stoichiometric cells of 174 atoms, with no surface and no hydrogen of their own. A learned potential cooled each from a melt, at 10 K/ps from 1,900 to 700 K, at no pressure. r²SCAN relaxed the cells to zero pressure, though a cube keeps a shear stress of about 1 GPa, and aged them: it put a vacancy (neutral, and +2) or a proton at each O, or a hydride beside each metal atom, relaxed, undid that and relaxed again, and kept any form that was over 0.04 eV lower with no O–O or metal–metal bond. A wider search can still find lower ones. A sputtered or ALD film isn't made so, and its structure may differ.", "known_errors": "Against PySCF's r²SCAN with all electrons in 11 small molecules, the gradients at In, Ga and Zn were on average 10 to 12% too small with the usual potentials, and 2 to 4% with semicore ones, which free the next s and p shells. With either they were about 4% too small at O, and 3% too large at H. In four cells of amorphous InGaZnO₄, semicore potentials raised In's by 10%, Ga's by 9% and Zn's by 4%. No value here is corrected for that. In five defects' cells with the usual potentials, a cutoff of 600 eV or four k-points moved an element's in r²SCAN by under 1% on average. No larger cell was tried, and no second code has repeated a film.", "lab_check": "Against seven measured couplings of Zn, Ga and O in crystalline oxides and hydroxides, r²SCAN's median miss was 20%, which misses our bar of 15%, LAK's 20% and HSE06's 18%. r²SCAN's were 20 to 26% too small at three Ga, 43% at the one Zn, and up to 17% too large at three O. With semicore potentials, which we tried afterwards, its median miss was 18%. We found none at In or H, or in a film.", "series": "Quadrupole couplings: single H atoms in oxygen vacancies in amorphous In–Ga–Zn oxide (In:Ga:Zn = 3:2:1)", "cell": {"name": "cell 2, site 109", "atoms_with_no_defect": "In36 Ga24 Zn12 O102", "side_Å": 13.08, "film's_density_g/cm³": 6.15}, "charge": "+1", "hydrogen_is": "H on metal", "metals_about_the_vacant_site_in_the_perfect_film": "In3Ga", "atoms_within_4_Å_of_the_defect_or_described_below,_by_their_numbers_in_this_cell,_xyz_in_Å": "the vacant site: 0.37 0.05 -0.09; H 173: 0.00 0.00 0.00; In 13: -1.43 1.08 0.51; Ga 37: 1.49 1.64 -0.75; In 21: -0.41 -0.64 -2.14; O 126: 2.65 0.11 -0.63; In 26: 2.34 -1.24 0.92; O 152: 0.61 1.21 -2.40; O 125: 1.78 1.86 1.23; O 99: -0.15 2.71 -0.22; O 77: -2.19 0.54 -1.61; O 119: -0.73 -2.48 -1.15; O 113: 0.74 -2.15 1.82; O 158: -2.88 -0.46 0.79; O 144: -1.00 1.93 2.43; O 135: 1.32 -1.64 -2.79; Zn 64: 0.47 3.23 1.68; Zn 69: -0.52 -3.51 1.19; In 35: 1.23 -3.30 -1.59; Ga 49: -3.70 -0.30 -0.90; Ga 53: 3.26 1.47 2.16; Ga 44: -2.80 -1.72 2.15; O 109: 2.62 3.07 -1.27; O 132: 2.76 -3.10 -0.06", "nuclei": [{"nucleus": "²H of atom 173", "is": "an H on metal", "neighbours_(and_how_many_O_each_metal_has)": "In at 1.86 Å (5 O), In at 2.27 Å (5 O); nearest O at 2.73 and 2.73 Å", "C_Q_MHz": {"r²SCAN": 0.034, "LAK": 0.036, "HSE06": 0.035}, "η": {"r²SCAN": 0.26, "LAK": 0.26, "HSE06": 0.26}}, {"nucleus": "¹⁷O of atom 152", "is": "the most changed O within 4 Å", "neighbours_(and_how_many_O_each_metal_has)": "Ga at 1.89 Å (5 O), Ga at 1.92 Å (5 O), In at 2.13 Å (5 O)", "from_the_defect_Å": 2.59, "in_the_perfect_film": "Ga at 1.85 Å (5 O), Ga at 1.94 Å (6 O), In at 2.16 Å (6 O)", "moved_from_there_Å": 0.12, "in_the_perfect_film_in_r²SCAN": {"C_Q_MHz": -4.66, "η": 0.52}, "C_Q_MHz": {"r²SCAN": -4.77, "LAK": -4.56, "HSE06": 4.96}, "η": {"r²SCAN": 0.97, "LAK": 0.9, "HSE06": 0.99}}, {"nucleus": "¹¹⁵In of atom 13", "is": "the nearest metal to an H on metal", "neighbours": "O at 2.14, 2.14, 2.19, 2.20 and 2.31 Å; H at 1.86 Å; nearest metal Ga at 3.01 Å", "from_the_defect_Å": 1.86, "in_the_perfect_film": "O at 2.13, 2.13, 2.15, 2.18, 2.21 and 2.29 Å; nearest metal Ga at 3.01 Å", "moved_from_there_Å": 0.04, "in_the_perfect_film_in_r²SCAN": {"C_Q_MHz": 141, "η": 0.48}, "C_Q_MHz": {"r²SCAN": 188, "LAK": 185, "HSE06": 197}, "η": {"r²SCAN": 0.51, "LAK": 0.53, "HSE06": 0.5}}], "other_atoms_within_4_Å": {"columns": "the atom (and its neighbours), its distance from the defect in Å, C_Q in MHz in the perfect film in r²SCAN, the same here in r²SCAN, LAK and HSE06, and η here in r²SCAN", "rows": ["Ga 37 (5 O, was 6 O) 2.05 7.0 11.1 11.3 11.4 0.24", "In 21 (5 O and 1 H, was 6 O) 2.27 -121 216 214 228 0.71", "O 126 (InGaZn, was In2GaZn) 2.34 3.99 5.67 5.33 5.89 0.48", "In 26 (4 O, was 5 O) 2.56 -178 293 290 307 0.81", "O 125 (Ga2Zn) 2.65 4.02 4.11 3.81 4.28 0.95", "O 99 (In2GaZn) 2.72 -2.97 -3.11 -2.92 -3.28 0.37", "O 77 (In3Ga) 2.77 2.26 1.87 1.74 1.99 0.90", "O 119 (In3) 2.83 4.61 4.38 3.98 4.65 0.32", "O 113 (In2Zn) 2.92 5.32 5.71 5.28 5.97 0.61", "O 158 (InGa2) 3.03 6.29 6.22 5.87 6.42 0.67", "O 144 (In2GaZn) 3.26 -3.73 -3.71 -3.46 -3.92 0.24", "O 135 (In2Ga) 3.32 5.23 5.70 5.21 5.98 0.40", "Zn 64 (5 O) 3.65 24.8 24.7 25.1 24.7 0.31", "Zn 69 (4 O) 3.75 24.3 24.5 25.2 25.1 0.32", "In 35 (5 O) 3.77 -214 -225 -221 -240 0.46", "Ga 49 (4 O) 3.82 10.7 9.7 9.7 10.3 0.63", "Ga 53 (4 O) 3.93 23.5 24.0 24.2 25.1 0.26", "Ga 44 (4 O) 3.93 28.1 28.3 28.6 29.5 0.39", "O 109 (In3Ga) 3.94 1.93 2.25 2.09 2.40 0.63", "O 132 (In3Zn) 3.95 3.97 3.43 3.24 3.58 0.28"]}, "run_times": ["r²SCAN ground state, with core levels and field gradients, in VASP, 2 runs (174 atoms): 671 to 1,073 s each on 16 vCPUs (AMD EPYC, Intel Xeon).", "LAK ground state, with core levels and field gradients, in VASP (174 atoms): 730 s on 16 vCPUs (Intel Xeon).", "HSE06 ground state, with core levels and field gradients, in VASP (174 atoms): 3,426 s on 16 vCPUs (AMD EPYC)."]}